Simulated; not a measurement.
{"formula": "ZnIn4P4S", "space_group": "R3m", "property": "piezoelectric response", "method": {"name": "r²SCAN+rVV10, from the Berry phases and stresses of strained cells, the Born charges and the vibrations at Γ, at 0 K, with the response to a field in r²SCAN", "program": "dft", "known_error": "In our tests of r²SCAN on three crystals like wurtzite, d₃₃ was 2 to 20% from the measured one, and a soft crystal's coefficients, or those whose electrons' and atoms' parts largely cancel, can be much further off."}, "notes": ["The coefficients are the independent ones of one domain, in Voigt's notation, with x along a and y in the plane of a and b. e is for a held strain, and d for a free crystal. Both change sign in the inverted crystal."], "caution": "Some of these results are doubtful; see the notes after them.", "values": {"largest_longitudinal_e_C_per_m2": 0.09, "largest_longitudinal_d_pC_per_N": 0.8, "largest_shear_d_pC_per_N": 0.9, "size_of_hydrostatic_d_pC_per_N": 0.6, "largest_longitudinal_g_mV_m_per_N": 7.4, "largest_thickness_coupling_k2_percent": 0.1, "largest_shear_thickness_coupling_k2_percent": 0.0, "largest_clamped_film_e31f_C_per_m2": 0.04, "largest_harvesting_figure_GPa": 0.01, "e_C_per_m2": {"e15": -0.01, "e22": 0.02, "e31": 0.02, "e33": 0.09}, "d_pC_per_N": {"d15": -0.5, "d22": 0.4, "d31": -0.1, "d33": 0.8}, "elastic_constants_GPa": {"C11": 122, "C12": 48.9, "C13": 40.9, "C33": 130, "C44": 28.3, "C14": -10.9}}, "structure": {"cell": {"a": 4.113, "c": 50.026}, "sites": [["Zn", "3a", 0, 0, 0], ["In", "3a", 0, 0, 0.2001], ["In", "3a", 0, 0, 0.3966], ["In", "3a", 0, 0, 0.6015], ["In", "3a", 0, 0, 0.7983], ["P", "3a", 0, 0, 0.0461], ["P", "3a", 0, 0, 0.2513], ["P", "3a", 0, 0, 0.4478], ["P", "3a", 0, 0, 0.8495], ["S", "3a", 0, 0, 0.6516]], "relaxed_in": "r²SCAN+rVV10", "starting_structure": "a calculated one, made by putting other elements into a structure from the Materials Project or the Crystallography Open Database and relaxing it with the learned potential PET-OMat"}, "ground_state": {"method": "r²SCAN+rVV10", "program": "dft", "energy_above_hull_meV_per_atom": 38, "magnetic_order": "none"}, "notes_on_the_results": {"notes": ["The longitudinal e is largest in size along c, at +0.09 C/m². Of that, −0.90 comes from the electrons with the atoms held, and +0.99 from the atoms' shifts, to which the vibration at 294 cm⁻¹ (46% P, 31% S and 19% In, by kinetic energy) gives +0.95.", "A plate's most nearly longitudinal thickness vibration has a coupling k² of up to 0.1%, with the plate's normal along c. Along it, the static permittivity with the cell held is 11.5, and the stiffness against stretching is 130 GPa. A shear thickness vibration's k² is under 0.1% in any cut.", "In a film that its substrate holds in the plane, the transverse coefficient e₃₁,f, which is the charge on its faces for a stretch in the plane, is up to 0.04 C/m² in size, with the film's normal along (x, y, z) = (0.50, 0.74, 0.44). The harvesting figure e₃₁,f²/ε is under 0.1 GPa.", "In size, the largest longitudinal d is 0.8 pC/N, along c. The largest voltage coefficient g of a plate with electrodes on its faces, which is d over the free crystal's permittivity, both along its normal, is 7.4 mV m/N, along c. The largest shear coefficient of any cut is 0.9 pC/N in size, with the field along (x, y, z) = (0.00, −0.58, 0.81), and the shear in a plane that contains the field. The hydrostatic coefficient, which is the polarisation that an equal pressure on all sides gives, is 0.6 pC/N in size. For a field along the polar axis, in whichever sense gives the larger result, the least of the three principal strain coefficients is −0.1 pC/N. That is no further from zero than its error of 0.8 pC/N, so its sign isn't settled.", "No total e here reaches 0.1 C/m², and two programs' values can differ by 0.02 C/m², so e and the figures that follow from it are rough.", "The remaining notes are on the crystal's structure and ground state.", "At its size, the gap in r²SCAN+rVV10 is typically 20 to 40% too narrow, by our tests, and can be under half the real one."]}, "run_times": {"this_property": ["r²SCAN+rVV10 finite-difference Γ-point phonons with their ground state (10 atoms, 121 k-points): 70 s on 16 vCPUs (AMD EPYC).", "r²SCAN DFPT permittivity and Born charges with their ground state (10 atoms, 121 k-points, 289-point k-mesh for the density and further k-points of its own for the field's response): 49 s on 16 vCPUs (AMD EPYC).", "r²SCAN+rVV10 single point with Berry-phase polarisation, 5 runs (10 atoms, 11×11×11 k-mesh): 19 to 40 s each on 16 vCPUs (AMD EPYC), summing to 2.9 min.", "Together these used 78 vCPU-minutes."]}}